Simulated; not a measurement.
{"formula": "Hf2TaSe6", "space_group": "C2/m", "property": "optical response and colour of a metal", "method": {"name": "r²SCAN+rVV10", "program": "dft", "known_error": "In our tests on 21 metals, its reflectance near 633 nm missed the measured one by 4 percentage points in the median, but by 19 to 28 in copper, TiN and AuAl₂, and in an earlier test by 38 in VN."}, "notes": ["The spectrum is that of independent particles, without local fields or spin–orbit coupling. The free electrons' damping isn't calculated, but taken as 0.1 eV. The transitions between bands are smeared by 0.1 eV, and their lifetimes, which would smooth peaks and dips, are left out.", "A reflectance is a flat surface's at normal incidence, and the colour is that of its mirror reflection in daylight. They and ε are means over polarisations. The film is free-standing and has that mean ε, and the sunlight is AM1.5G. The sphere is far smaller than the wavelength, and a value for a range is a mean over photon energy.", "Local fields would change ε most for light polarised perpendicular to its layers.", "The lowest plasmon is taken as the first energy at which ε₁ rises through zero with an ε₂ under 2, or under 5 if that zero is sharp. The strongest peak of energy loss can lie far higher."], "structure": {"cell": {"a": 16.52, "b": 3.651, "c": 7.653, "beta": 106.65}, "sites": [["Hf", "4i", 0.3347, 0, 0.6682], ["Ta", "2a", 0, 0, 0], ["Se", "4i", 0.1636, 0, 0.0773], ["Se", "4i", 0.1662, 0, 0.5836], ["Se", "4i", 0.5026, 0, 0.7573]], "relaxed_in": "r²SCAN+rVV10", "starting_structure": "a calculated one from the Alexandria database"}, "values": {"unscreened_plasma_energy_of_free_electrons_eV": 2.72, "least_unscreened_plasma_energy_over_polarisations_eV": 0.99, "polarisation_of_plasmon_and_onset": "in the direction in which the crystal conducts best", "lowest_plasmon_eV": 0.95, "interband_onset_eV": null, "width_of_clear_window_above_plasmon_eV": 0.12, "reflectance_percent": {"450 nm": 27, "550 nm": 43, "633 nm": 44, "650 nm": 43}, "permittivity_at_633_nm": {"ε1": 7.6, "ε2": 15}, "interband_ε2": {"0.5 eV": 1.3, "0.75 eV": 1.6, "1 eV": 0.69, "1.25 eV": 2.5, "1.5 eV": 6.1, "2 eV": 15, "3 eV": 3.7, "5 eV": 7.4}, "colour_CIELAB": {"L*": 71, "a*": -5, "b*": 18, "C*": 18}, "sunlight_absorbed_by_an_opaque_piece_percent": 64, "daylight_through_a_10_nm_film_percent": 40, "width_of_hyperbolic_range_eV": 0.45, "absorption_of_a_small_sphere_in_water_um2_per_um3": {"400 to 700 nm": 18, "700 to 1350 nm": 3.1}, "mean_interband_ε2_from_800_to_2500_nm": 2.3}, "ground_state": {"method": "r²SCAN+rVV10", "program": "dft", "energy_above_hull_meV_per_atom": 45, "magnetic_order": "none"}, "notes_on_the_results": {"notes": ["The free electrons' plasma energy is 2.72 eV (3.6 along b, 2.9 at 49° from a and 1.0 at 33° from c). The plasmon is given for light polarised in the direction in which the crystal conducts best. With the transitions between bands, the lowest plasmon lies at 0.95 eV, where that polarisation's ε₁ rises through zero and ε₂, with the free electrons' part, is 2.0.", "Up to 8 eV, the mean ε₂ of the transitions between bands has local peaks of 15 at 2.0 eV and 10 at 5.9 eV. For light polarised in the direction in which the crystal conducts best, the ε₂ of the transitions between bands is already over 1 at 0.3 eV, the lowest energy that is looked at, so no onset is given. But it falls under 1 higher up. Counting only energies below 5 eV, it stays there longest from 0.40 eV, and that stretch ends at 1.07 eV. It stays under 1 from the plasmon up to 1.07 eV, which is a clear window of 0.12 eV.", "At 633 nm, by axis, ε is 3.1 + 24i at 47° from a, 8.9 + 17i along b and 11 + 4.5i at 30° from c. Depending on the polarisation, the reflectance runs from 31 to 55%, a contrast of 24 points.", "Between 0.5 and 5 eV, a small sphere of it in water absorbs with its most prominent peak at 0.87 eV, where its cross-section for each volume is 20 μm² per μm³ and ε is −3.4 + 2.3i for the polarisation that absorbs most. The sphere's plasmon needs ε₁ near −3.5 and a small ε₂.", "From 0.44 eV to 0.89 eV the crystal is hyperbolic: ε₁ is negative for one polarisation and positive for another, and in both larger in size than ε₂. The loss matters least at 0.55 eV, where ε is −30 + 7.7i along b and 4.4 + 0.78i at 32° from c. Its lower end is set by the positive ε₁, and just beyond it ε is 1.7 + 1.7i at 32° from c. Its upper end is set by the negative ε₁, and just beyond it ε is −2.0 + 2.2i along b."]}, "run_times": {"this_property": ["r²SCAN+rVV10 single point with independent-particle optics (9 atoms, 288 k-points, 159 bands, k·p interpolation between the k-points): 51 s on 16 vCPUs (AMD EPYC)."]}}